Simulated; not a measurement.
{"series": "Adatoms on Mo(110)", "what_changes": "the adatom", "about": "These values are gathered from the members' own records, and the series may have further members that aren't given here. A pair of members is compared in the methods that have both. The methods disagree on it if two put it in opposite orders, each by more than any stated margin, and it's otherwise too close to tell if one is within that margin. Signs are counted likewise. A percentage is null where the mean size is within the margin. Agreement between methods doesn't show that they're right.", "quantities": [{"quantity": "barrier for hopping, in the easiest direction, in eV", "methods_and_checks": ["Plane-wave PAW in the DFT code. Sites and paths were searched on a learned potential that was corrected to each member's first method, and were converged in every semilocal one, while any hybrid's values are single points. A barrier for hopping is the highest saddle on the lowest route that was found from the adatom's lowest site to a copy of it, less that site's energy. On flat faces, mostly of metals, r²SCAN+rVV10's barriers have a median error of 26% against 87 measurements, which misses our mark of 20%."], "members": [{"member": "H", "r²SCAN+rVV10": 0.102, "PBEsol": 0.109, "RPBE": 0.073}, {"member": "B", "r²SCAN+rVV10": 1.029, "PBEsol": 1.02, "RPBE": 0.961}, {"member": "C", "r²SCAN+rVV10": 1.1, "PBEsol": 1.189, "RPBE": 1.007}, {"member": "N", "r²SCAN+rVV10": 0.794, "PBEsol": 0.793, "RPBE": 0.679}, {"member": "F", "r²SCAN+rVV10": 0.062, "PBEsol": 0.031, "RPBE": 0.006}, {"member": "Na", "r²SCAN+rVV10": 0.034, "PBEsol": 0.041, "RPBE": 0.038}, {"member": "Mg", "r²SCAN+rVV10": 0.196, "PBEsol": 0.186, "RPBE": 0.173}, {"member": "Al", "r²SCAN+rVV10": 0.5, "PBEsol": 0.465, "RPBE": 0.444}, {"member": "Si", "r²SCAN+rVV10": 0.776, "PBEsol": 0.741, "RPBE": 0.698}, {"member": "P", "r²SCAN+rVV10": 0.866, "PBEsol": 0.845, "RPBE": 0.775}, {"member": "S", "r²SCAN+rVV10": 0.716, "PBEsol": 0.688, "RPBE": 0.596}, {"member": "Cl", "r²SCAN+rVV10": 0.222, "PBEsol": 0.229, "RPBE": 0.136}, {"member": "Ti", "r²SCAN+rVV10": 0.369, "PBEsol": 0.314, "RPBE": 0.33}, {"member": "V", "note": "Its own record lists a doubt.", "r²SCAN+rVV10": 0.41, "PBEsol": 0.412, "RPBE": 0.399}, {"member": "Cr", "note": "Its own record lists a doubt.", "r²SCAN+rVV10": 0.305, "PBEsol": 0.393, "RPBE": 0.323}, {"member": "Mn", "r²SCAN+rVV10": 0.27, "PBEsol": 0.31, "RPBE": 0.256}, {"member": "Fe", "r²SCAN+rVV10": 0.406, "PBEsol": 0.462, "RPBE": 0.394}, {"member": "Co", "note": "Its own record lists a doubt.", "r²SCAN+rVV10": 0.387, "PBEsol": 0.538, "RPBE": 0.442}, {"member": "Ni", "r²SCAN+rVV10": 0.421, "PBEsol": 0.442, "RPBE": 0.38}, {"member": "Cu", "r²SCAN+rVV10": 0.264, "PBEsol": 0.268, "RPBE": 0.207}, {"member": "Zn", "r²SCAN+rVV10": 0.267, "PBEsol": 0.244, "RPBE": 0.182}, {"member": "Ga", "r²SCAN+rVV10": 0.472, "PBEsol": 0.43, "RPBE": 0.371}, {"member": "Ge", "r²SCAN+rVV10": 0.664, "PBEsol": 0.624, "RPBE": 0.563}, {"member": "Y", "r²SCAN+rVV10": 0.188, "PBEsol": 0.195, "RPBE": 0.187}, {"member": "Zr", "r²SCAN+rVV10": 0.307, "PBEsol": 0.287, "RPBE": 0.272}, {"member": "Nb", "r²SCAN+rVV10": 0.453, "PBEsol": 0.454, "RPBE": 0.433}, {"member": "Mo", "r²SCAN+rVV10": 0.585, "PBEsol": 0.595, "RPBE": 0.559}, {"member": "Ru", "r²SCAN+rVV10": 0.725, "PBEsol": 0.747, "RPBE": 0.684}, {"member": "Rh", "r²SCAN+rVV10": 0.657, "PBEsol": 0.668, "RPBE": 0.599}, {"member": "Pd", "r²SCAN+rVV10": 0.453, "PBEsol": 0.457, "RPBE": 0.39}, {"member": "Ag", "r²SCAN+rVV10": 0.185, "PBEsol": 0.19, "RPBE": 0.136}, {"member": "In", "r²SCAN+rVV10": 0.287, "PBEsol": 0.263, "RPBE": 0.2}, {"member": "Sn", "r²SCAN+rVV10": 0.451, "PBEsol": 0.426, "RPBE": 0.375}, {"member": "Sb", "r²SCAN+rVV10": 0.617, "PBEsol": 0.594, "RPBE": 0.544}, {"member": "Hf", "r²SCAN+rVV10": 0.357, "PBEsol": 0.356, "RPBE": 0.334}, {"member": "Ta", "r²SCAN+rVV10": 0.539, "PBEsol": 0.534, "RPBE": 0.512}, {"member": "W", "r²SCAN+rVV10": 0.713, "PBEsol": 0.712, "RPBE": 0.677}, {"member": "Re", "r²SCAN+rVV10": 0.786, "PBEsol": 0.805, "RPBE": 0.752}, {"member": "Os", "r²SCAN+rVV10": 0.848, "PBEsol": 0.87, "RPBE": 0.798}, {"member": "Ir", "r²SCAN+rVV10": 0.794, "PBEsol": 0.811, "RPBE": 0.726}, {"member": "Pt", "r²SCAN+rVV10": 0.583, "PBEsol": 0.586, "RPBE": 0.5}, {"member": "Au", "r²SCAN+rVV10": 0.236, "PBEsol": 0.236, "RPBE": 0.168}, {"member": "Pb", "r²SCAN+rVV10": 0.312, "PBEsol": 0.303, "RPBE": 0.255}, {"member": "Bi", "r²SCAN+rVV10": 0.518, "PBEsol": 0.501, "RPBE": 0.455}], "agreement": {"margin": 0.02, "all methods": {"on_each_member's_sign": {"agree": 43, "disagree": 0, "too_close_to_tell": 1}, "on_each_pair's_order": {"agree": 854, "disagree": 18, "too_close_to_tell": 74}}, "PBEsol against r²SCAN+rVV10": {"on_each_member's_sign": {"agree": 44, "disagree": 0}, "on_each_pair's_order": {"agree": 869, "disagree": 13, "too_close_to_tell": 64}, "mean_difference": 0.00314, "mean_absolute_difference_as_percent_of_the_mean_size": 4.9, "mean_absolute_difference_in_changes_between_members_as_percent_of_their_mean_size": 12.6}, "RPBE against r²SCAN+rVV10": {"on_each_member's_sign": {"agree": 43, "disagree": 0, "too_close_to_tell": 1}, "on_each_pair's_order": {"agree": 865, "disagree": 11, "too_close_to_tell": 70}, "mean_difference": -0.0508, "mean_absolute_difference_as_percent_of_the_mean_size": 11.3, "mean_absolute_difference_in_changes_between_members_as_percent_of_their_mean_size": 13.9}}}, {"quantity": "barrier for hopping, in any other direction, in eV", "methods_and_checks": ["Plane-wave PAW in the DFT code. Sites and paths were searched on a learned potential that was corrected to each member's first method, and were converged in every semilocal one, while any hybrid's values are single points. A barrier for hopping is the highest saddle on the lowest route that was found from the adatom's lowest site to a copy of it, less that site's energy. On flat faces, mostly of metals, r²SCAN+rVV10's barriers have a median error of 26% against 87 measurements, which misses our mark of 20%."], "members": [{"member": "H", "r²SCAN+rVV10": 0.19, "PBEsol": 0.183, "RPBE": 0.191}, {"member": "F", "r²SCAN+rVV10": 0.29, "PBEsol": 0.317, "RPBE": 0.276}], "agreement": {"margin": 0.02, "all methods": {"on_each_member's_sign": {"agree": 2, "disagree": 0}, "on_each_pair's_order": {"agree": 1, "disagree": 0}}, "PBEsol against r²SCAN+rVV10": {"on_each_member's_sign": {"agree": 2, "disagree": 0}, "on_each_pair's_order": {"agree": 1, "disagree": 0}, "mean_difference": 0.01, "mean_absolute_difference_as_percent_of_the_mean_size": 7.1, "mean_absolute_difference_in_changes_between_members_as_percent_of_their_mean_size": 34.0}, "RPBE against r²SCAN+rVV10": {"on_each_member's_sign": {"agree": 2, "disagree": 0}, "on_each_pair's_order": {"agree": 1, "disagree": 0}, "mean_difference": -0.0065, "mean_absolute_difference_as_percent_of_the_mean_size": 3.1, "mean_absolute_difference_in_changes_between_members_as_percent_of_their_mean_size": 15.0}}}, {"quantity": "adsorption energy, in eV", "methods_and_checks": ["Plane-wave PAW in the DFT code. Sites and paths were searched on a learned potential that was corrected to each member's first method, and were converged in every semilocal one, while any hybrid's values are single points. An adsorption energy is from the clean slab and the free atom, and is negative where the atom binds. Against 26 measured adsorption energies of metal atoms, nearly all on metals, r²SCAN+rVV10's median error is 26% (0.53 eV; always guessing the measured median gives 15%), and it binds too strongly in 21. That misses our mark of 10%."], "members": [{"member": "H", "r²SCAN+rVV10": -3.141, "PBEsol": -3.166, "RPBE": -2.871}, {"member": "B", "r²SCAN+rVV10": -6.334, "PBEsol": -6.585, "RPBE": -5.814}, {"member": "C", "r²SCAN+rVV10": -7.905, "PBEsol": -8.48, "RPBE": -7.511}, {"member": "N", "r²SCAN+rVV10": -6.741, "PBEsol": -7.344, "RPBE": -6.488}, {"member": "F", "r²SCAN+rVV10": -5.144, "PBEsol": -5.332, "RPBE": -4.654}, {"member": "Na", "r²SCAN+rVV10": -2.248, "PBEsol": -2.176, "RPBE": -1.843}, {"member": "Mg", "r²SCAN+rVV10": -2.307, "PBEsol": -2.198, "RPBE": -1.68}, {"member": "Al", "r²SCAN+rVV10": -4.215, "PBEsol": -4.207, "RPBE": -3.533}, {"member": "Si", "r²SCAN+rVV10": -5.824, "PBEsol": -5.924, "RPBE": -5.143}, {"member": "P", "r²SCAN+rVV10": -6.004, "PBEsol": -6.221, "RPBE": -5.375}, {"member": "S", "r²SCAN+rVV10": -6.488, "PBEsol": -6.652, "RPBE": -5.739}, {"member": "Cl", "r²SCAN+rVV10": -4.565, "PBEsol": -4.629, "RPBE": -3.868}, {"member": "Ti", "r²SCAN+rVV10": -4.829, "PBEsol": -5.622, "RPBE": -4.655}, {"member": "V", "note": "Its own record lists a doubt.", "r²SCAN+rVV10": -4.298, "PBEsol": -5.085, "RPBE": -4.128}, {"member": "Cr", "note": "Its own record lists a doubt.", "r²SCAN+rVV10": -3.038, "PBEsol": -3.441, "RPBE": -2.689}, {"member": "Mn", "r²SCAN+rVV10": -3.312, "PBEsol": -3.694, "RPBE": -2.84}, {"member": "Fe", "r²SCAN+rVV10": -4.219, "PBEsol": -4.885, "RPBE": -3.754}, {"member": "Co", "note": "Its own record lists a doubt.", "r²SCAN+rVV10": -4.222, "PBEsol": -5.231, "RPBE": -3.942}, {"member": "Ni", "r²SCAN+rVV10": -4.481, "PBEsol": -5.21, "RPBE": -4.094}, {"member": "Cu", "r²SCAN+rVV10": -3.744, "PBEsol": -3.727, "RPBE": -2.93}, {"member": "Zn", "r²SCAN+rVV10": -1.91, "PBEsol": -1.814, "RPBE": -1.128}, {"member": "Ga", "r²SCAN+rVV10": -3.816, "PBEsol": -3.815, "RPBE": -3.019}, {"member": "Ge", "r²SCAN+rVV10": -5.291, "PBEsol": -5.36, "RPBE": -4.492}, {"member": "Y", "r²SCAN+rVV10": -5.169, "PBEsol": -5.4, "RPBE": -4.46}, {"member": "Zr", "r²SCAN+rVV10": -5.954, "PBEsol": -6.685, "RPBE": -5.57}, {"member": "Nb", "r²SCAN+rVV10": -5.981, "PBEsol": -6.808, "RPBE": -5.667}, {"member": "Mo", "r²SCAN+rVV10": -4.819, "PBEsol": -5.888, "RPBE": -4.673}, {"member": "Ru", "r²SCAN+rVV10": -6.214, "PBEsol": -7.21, "RPBE": -5.771}, {"member": "Rh", "r²SCAN+rVV10": -6.005, "PBEsol": -6.81, "RPBE": -5.458}, {"member": "Pd", "r²SCAN+rVV10": -4.82, "PBEsol": -4.83, "RPBE": -3.77}, {"member": "Ag", "r²SCAN+rVV10": -3.065, "PBEsol": -3.031, "RPBE": -2.242}, {"member": "In", "r²SCAN+rVV10": -3.332, "PBEsol": -3.331, "RPBE": -2.558}, {"member": "Sn", "r²SCAN+rVV10": -4.646, "PBEsol": -4.712, "RPBE": -3.858}, {"member": "Sb", "r²SCAN+rVV10": -4.87, "PBEsol": -5.029, "RPBE": -4.126}, {"member": "Hf", "r²SCAN+rVV10": -6.282, "PBEsol": -6.692, "RPBE": -5.541}, {"member": "Ta", "r²SCAN+rVV10": -7.051, "PBEsol": -7.678, "RPBE": -6.384}, {"member": "W", "r²SCAN+rVV10": -6.472, "PBEsol": -7.308, "RPBE": -6.059}, {"member": "Re", "r²SCAN+rVV10": -6.488, "PBEsol": -7.275, "RPBE": -5.847}, {"member": "Os", "r²SCAN+rVV10": -7.424, "PBEsol": -8.272, "RPBE": -6.781}, {"member": "Ir", "r²SCAN+rVV10": -7.435, "PBEsol": -8.156, "RPBE": -6.699}, {"member": "Pt", "r²SCAN+rVV10": -6.681, "PBEsol": -6.913, "RPBE": -5.699}, {"member": "Au", "r²SCAN+rVV10": -4.145, "PBEsol": -4.071, "RPBE": -3.146}, {"member": "Pb", "r²SCAN+rVV10": -4.185, "PBEsol": -4.321, "RPBE": -3.487}, {"member": "Bi", "r²SCAN+rVV10": -4.393, "PBEsol": -4.639, "RPBE": -3.745}], "agreement": {"margin": 0.02, "all methods": {"on_each_member's_sign": {"agree": 44, "disagree": 0}, "on_each_pair's_order": {"agree": 866, "disagree": 66, "too_close_to_tell": 14}}, "PBEsol against r²SCAN+rVV10": {"on_each_member's_sign": {"agree": 44, "disagree": 0}, "on_each_pair's_order": {"agree": 880, "disagree": 51, "too_close_to_tell": 15}, "mean_difference": -0.372, "mean_absolute_difference_as_percent_of_the_mean_size": 7.8, "mean_absolute_difference_in_changes_between_members_as_percent_of_their_mean_size": 24.3}, "RPBE against r²SCAN+rVV10": {"on_each_member's_sign": {"agree": 44, "disagree": 0}, "on_each_pair's_order": {"agree": 886, "disagree": 42, "too_close_to_tell": 18}, "mean_difference": 0.586, "mean_absolute_difference_as_percent_of_the_mean_size": 11.7, "mean_absolute_difference_in_changes_between_members_as_percent_of_their_mean_size": 15.3}}}]}